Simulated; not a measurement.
{"formula": "WRuPd", "space_group": "Cmcm", "property": "plasma frequency and Fermi velocity", "method": {"name": "r²SCAN", "program": "The DFT code and BoltzTraP2 26.3.1", "known_error": "In our tests on 28 metals, its plasma frequencies missed the measured ones by 13% in the median and were mostly too high, most of all in the magnets Fe and FeSn, at 1.7 and 2.6 times the measured."}, "notes": ["BoltzTraP2 interpolated the bands from 2670 irreducible k-points. The sums over the Fermi surface are at 300 K, without spin–orbit coupling. The plasma frequency is Drude's, unscreened. All electrons are taken to have one mean free path λ, which isn't calculated. Correlations that make electrons heavier are left out."], "values": {"plasma_frequency_eV": 4.32, "rms_fermi_velocity_1e5_m_per_s": 3.75, "resistivity_times_mean_free_path_1e-16_ohm_m2": 10.8, "lowest_plasma_frequency_eV": 2.87, "highest_plasma_frequency_eV": 5.81, "resistivity_times_mean_free_path_along_best_axis_1e-16_ohm_m2": 5.91, "resistivity_times_mean_free_path_along_worst_axis_1e-16_ohm_m2": 24.8}, "structure": {"cell": {"a": 2.832, "b": 14.143, "c": 4.389}, "sites": [["W", "4c", 0, 0.1021, 0.25], ["Ru", "4c", 0, 0.4416, 0.25], ["Pd", "4c", 0, 0.7728, 0.25]], "relaxed_in": "r²SCAN", "starting_structure": "a calculated one from the Alexandria database"}, "ground_state": {"method": "r²SCAN", "program": "dft", "energy_above_hull_meV_per_atom": 64, "magnetic_order": "none"}, "notes_on_the_results": {"notes": ["The plasma frequency is 5.81 eV along a, 3.74 along c and 2.87 along b, with a root mean square of 4.32. On their own k-mesh, these sums have 0.74 states per eV and atom at the Fermi level.", "The resistivity times λ is 5.91 × 10⁻¹⁶ Ω m² along a, 14.6 along c and 24.8 along b, with a harmonic mean of 10.8."]}, "run_times": {"this_property": ["r²SCAN single point with band energies, 4 runs (6 atoms, 480 k-points): from 9 s (bands at 170 k-points) to 21 s (bands at 320 k-points) on 4 vCPUs (AMD EPYC), summing to 68 s.", "r²SCAN single point with band energies, 4 runs (6 atoms, 480 k-points): from 8 s (bands at 399 k-points) to 14 s (bands at 1,335 k-points) on 16 vCPUs (AMD EPYC), summing to 47 s.", "BoltzTraP2, band interpolation and Boltzmann transport, 4 runs (6 atoms, 8 bands): from 4 s (170 irreducible k-points) to 43 s (2,670 irreducible k-points) on 4 vCPUs (Intel Xeon), summing to 60 s.", "Together these used 21 vCPU-minutes."]}}